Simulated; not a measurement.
{"formula": "Ti4RhCu", "space_group": "Cmmm", "property": "plasma frequency and Fermi velocity", "method": {"name": "r²SCAN", "program": "The DFT code and BoltzTraP2 26.3.1", "known_error": "In our tests on 28 metals, its plasma frequencies missed the measured ones by 13% in the median and were mostly too high, most of all in the magnets Fe and FeSn, at 1.7 and 2.6 times the measured."}, "notes": ["BoltzTraP2 interpolated the bands from 932 irreducible k-points. The sums over the Fermi surface are at 300 K, without spin–orbit coupling. The plasma frequency is Drude's, unscreened. All electrons are taken to have one mean free path λ, which isn't calculated. Correlations that make electrons heavier are left out."], "structure": {"cell": {"a": 4.285, "b": 9.948, "c": 4.283}, "sites": [["Ti", "4i", 0, 0.3394, 0], ["Ti", "4j", 0, 0.1605, 0.5], ["Rh", "2a", 0, 0, 0], ["Cu", "2c", 0.5, 0, 0.5]], "relaxed_in": "r²SCAN", "starting_structure": "a calculated one from the Open Quantum Materials Database"}, "values": {"plasma_frequency_eV": 2.87, "rms_fermi_velocity_1e5_m_per_s": 3.27, "resistivity_times_mean_free_path_1e-16_ohm_m2": 20.8, "lowest_plasma_frequency_eV": 2.84, "highest_plasma_frequency_eV": 2.9, "resistivity_times_mean_free_path_along_best_axis_1e-16_ohm_m2": 19.8, "resistivity_times_mean_free_path_along_worst_axis_1e-16_ohm_m2": 22.0}, "ground_state": {"method": "r²SCAN", "program": "dft", "energy_above_hull_meV_per_atom": 16, "magnetic_order": "none"}, "notes_on_the_results": {"notes": ["The plasma frequency is 2.90 eV along a, 2.86 along c and 2.84 along b, with a root mean square of 2.87. On their own k-mesh, these sums have 0.45 states per eV and atom at the Fermi level.", "The resistivity times λ is 19.8 × 10⁻¹⁶ Ω m² along a, 20.8 along b and 22.0 along c, with a harmonic mean of 20.8."]}, "run_times": {"this_property": ["r²SCAN single point with band energies, 3 runs (6 atoms, 504 k-points): from 16 s (bands at 150 k-points) to 25 s (bands at 320 k-points) on 4 vCPUs (AMD EPYC), summing to 63 s.", "r²SCAN single point with band energies, 2 runs (6 atoms, 504 k-points): 9 s (bands at 360 k-points) and 10 s (bands at 932 k-points) on 16 vCPUs (AMD EPYC).", "BoltzTraP2, band interpolation and Boltzmann transport, 3 runs (6 atoms, 5 bands): from 3 s (150 irreducible k-points) to 6 s (932 irreducible k-points) on 4 vCPUs (AMD EPYC), summing to 12 s.", "Together these used 10 vCPU-minutes."]}}